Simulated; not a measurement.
{"formula": "Zr2Nb2C3", "space_group": "C2/m", "property": "surface energy and work function", "of": {"face": "(1 0 0)", "terminations": ["Zr, with Nb at 0.22 Å beneath it as cut", "C, with Zr at 1.27 Å beneath it as cut"]}, "method": {"name": "r²SCAN on a slab", "program": "dft", "known_error": "In our r²SCAN tests, work functions were 0.2 eV too low on average and up to 0.7 (37 faces of 16 crystals), and five elements' mean surface energies within 21% of measurement; compounds' are untested."}, "notes": ["The surface stress is rough: in our test on one face of a metal, it went from 0.8 to 1.9 N/m with the mesh and the thickness.", "The cut breaks 22.0 Zr–Nb (3.25 Å), 11.0 Zr–C (2.34 Å), 5.5 Nb–C (2.18 Å) and 5.5 Zr–Zr (3.34 Å) bonds per nm², for the two new faces together.", "The slab's two sides differ, so its energy and stress are their means, and any pair of numbers is in the order of the terminations.", "The slab is bare and stoichiometric. A learned potential (PET-OMat) chose its cut and starting positions, from which r²SCAN relaxed it, with its middle held. A reconstruction may have been missed, and no other thickness was tried."], "values": {"mean_surface_energy_J_per_m2": 3.13, "work_function_eV": [4.49, 5.56], "mean_tensile_surface_stress_averaged_over_directions_N_per_m": -0.5, "outer_atoms_move_out_from_slab_middle_A": [{"Zr": -0.11}, {"C": -0.25}]}, "structure": {"cell": {"a": 10.967, "b": 3.273, "c": 5.547, "beta": 104.03}, "sites": [["Zr", "4i", 0.3804, 0, 0.1378], ["Nb", "4i", 0.1404, 0, 0.3539], ["C", "2a", 0, 0, 0], ["C", "4i", 0.2509, 0, 0.7458]], "relaxed_in": "r²SCAN", "starting_structure": "a calculated one from the Open Quantum Materials Database", "slab": {"atoms": 21, "thickness_A": 16.0, "surface_cell": {"a": 3.27, "b": 5.55, "gamma": 90.0}}}, "ground_state": {"method": "r²SCAN", "program": "dft", "energy_above_hull_meV_per_atom": 0, "magnetic_order": "none"}, "notes_on_the_results": {"notes": ["Another cut of this face gives 2.94 J/m²."]}, "run_times": {"this_property": ["The learned potential PET-OMat, first guess at the structure, which DFT may not use (7 atoms): 8 s on 4 vCPUs (AMD EPYC).", "The learned potential PET-OMat, screening and relaxations of candidate slabs, 4 runs (at most 112 atoms): from 36 s (1 face) to 2.6 min (15 faces) on 16 vCPUs (AMD EPYC), summing to 4.5 min.", "r²SCAN relaxation in a fixed cell, 4 runs (cell with vacuum): from 27 s (21 atoms, 84 k-points, 5 steps) to 55 s (42 atoms, 42 k-points, 6 steps) on 16 vCPUs (AMD EPYC), summing to 2.9 min.", "r²SCAN single point, 6 runs: from 21 s (7 atoms, 2,210 k-points) to 66 s (42 atoms, 90 k-points, cell with vacuum) on 16 vCPUs (AMD EPYC), summing to 3.8 min.", "r²SCAN single point, 2 runs (7 atoms): 37 s (2,040 k-points) and 75 s (2,210 k-points) on 4 vCPUs.", "Together these used 3.1 vCPU-hours.", "These runs were for 4 cuts of its faces together."]}}